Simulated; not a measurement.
{"formula": "CaNb2Ru3", "space_group": "P4/mmm", "property": "relaxed structure and formation energy", "method": {"name": "r²SCAN", "program": "dft", "known_error": "On alloys and other crystals with few anions or none in our tests, it missed measured formation enthalpies by 0.05 eV per atom and volumes by 1.5% on average. Its competing phases and elements may have used one too. Put on one zero, their energies agreed within 0.13 meV per atom in nine of ten, but about one magnetic run in fifty ended in another state."}, "notes": ["A learned potential took the relaxation's first steps, and DFT finished it. No distortion of lower symmetry was looked for, except any that an order of spins or orbitals brings, so the crystal may be unstable against one.", "The hull is built from a list of measured and predicted phases of these elements, in the same method. Most of those were relaxed by a learned potential and then loosely by DFT, which in a few left the potential's cell as it was.", "In our tests the cohesive energies of 22 transition metals missed by 0.4 eV per atom on average, and a compound carries its elements' errors in proportion.", "The states at the Fermi level are averaged over about 0.1 eV.", "A label such as Ru1 counts that element's sites, in the structure's order.", "Our list of phases has no other structure of this formula, so none was compared."], "values": {"formation_energy_eV_per_atom": -0.237, "energy_above_hull_meV_per_atom": 9, "cohesive_energy_eV_per_atom": 5.88, "band_gap_eV": 0.0, "states_at_fermi_level_per_eV_per_atom": 0.32, "unenhanced_sommerfeld_coefficient_mJ_per_K2_per_mol_of_atoms": 0.76, "density_g_per_cm3": 8.49, "volume_Å3_per_atom": 17.24, "magnetic_order": "none", "dimensions_of_bonding": 3, "is_polar": false, "nearest_neighbours_Å": {"Nb–Ru": 2.62, "Ca–Ru": 3.09}, "neighbours": {"Ca": "8 Ru at 3.09 Å, 4 Ca at 3.19 Å and 2 Nb at 3.45 Å", "Nb": "8 Ru (4 at 2.62 and 4 at 2.79 Å), 5 Nb (4 at 3.19 and 1 at 3.29 Å) and 1 Ca at 3.45 Å", "Ru1": "8 Nb at 2.79 Å and 6 Ru (2 at 2.98 and 4 at 3.19 Å)", "Ru2": "4 Nb at 2.62 Å, 5 Ru (1 at 2.98 and 4 at 3.19 Å) and 4 Ca at 3.09 Å"}, "lowest_mixture_of_other_formulas": [{"formula": "Nb3Ru5", "space_group": "Pbam", "share_of_atoms": 0.667, "formation_energy_eV_per_atom": -0.292, "structure_is_from": "our own calculations"}, {"formula": "NbRu", "space_group": "Immm", "share_of_atoms": 0.167, "formation_energy_eV_per_atom": -0.309, "structure_is_by_analogy": true}, {"formula": "Ca", "share_of_atoms": 0.167}], "energy_above_that_mixture_meV_per_atom": 9}, "structure": {"cell": {"a": 3.185, "c": 10.195}, "sites": [["Ca", "1a", 0, 0, 0], ["Nb", "2g", 0, 0, 0.3385], ["Ru", "1d", 0.5, 0.5, 0.5], ["Ru", "2h", 0.5, 0.5, 0.2073]], "relaxed_in": "r²SCAN", "before_relaxation": {"source": "a calculated one from the Alexandria database", "space_group": "P4/mmm", "cell": {"a": 3.202, "c": 10.281}, "sites": [["Ca", "1a", 0, 0, 0], ["Nb", "2g", 0, 0, 0.3388], ["Ru", "1d", 0.5, 0.5, 0.5], ["Ru", "2h", 0.5, 0.5, 0.2056]]}}, "notes_on_the_results": {"notes": ["The formation energy is relative to fcc Ca, bcc Nb and hcp Ru.", "The relaxed crystal is itself among the listed phases, one from Alexandria.", "No lower state came from starting with parallel spins."]}, "run_times": {"relaxation_and_ground_state": ["The learned potential PET-MAD, first guess at the structure, which DFT may not use (6 atoms): 13 s on 4 vCPUs (AMD EPYC).", "r²SCAN single point, 5 runs (6 atoms): from 6 s (324 k-points, light settings) to 17 s (864 k-points) on 4 vCPUs (AMD EPYC), summing to 52 s.", "r²SCAN relaxation (6 atoms, 384 k-points, 5 steps): 15 s on 4 vCPUs (AMD EPYC).", "r²SCAN single point with band energies (6 atoms, 432 k-points, bands at 207 k-points): 15 s on 4 vCPUs (AMD EPYC).", "Together these used 6.3 vCPU-minutes."]}}